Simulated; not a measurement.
{"material": "Ta₂B on Ge(110)", "family": "metallic compounds on silicon and germanium", "design": {"semiconductor": "Ge", "face": "(110)", "contact": "Ta2B"}, "name": "Ta₂B on Ge(110)", "semiconductor": "Ge", "semiconductor_face": "(110)", "contact": "Ta2B", "contact_structure": "relaxed from COD 1511330", "contact_space_group": "I4/mcm", "spin": "none, so any magnetic order is left out", "terminating_element": null, "segregated_element": null, "method": "Periodic cells of alternating semiconductor and contact, each with two interfaces and its own orientation of the contact, which takes the strain. The learned potential PET-MAD chose each cell's endings and arrangement. Our DFT code then relaxed all but the semiconductor's middle in r²SCAN (PAW, 480 eV). A barrier joins r²SCAN's Fermi level to the bulk's HSE06 band edges through the electrostatic potential in that middle, with spin–orbit coupling in the valence edge. It and the interface energy are means of the cell's two interfaces. The interface energy is against the bulk semiconductor and the strained contact, whose strain energy is the learned potential's, at the chemical potentials given, which are in the middle of any range that is left free, and against the pure element for any added atoms. That with no reservoir has each cell at the potentials that favour it least, of those that the two crystals allow. A relaxation has settled once its forces are under 0.12 eV/Å and the next step promises under 0.03 eV, or once they are under 0.35 eV/Å and two steps have gained under 0.03 eV.", "check_against_measurements": {"summary": "This method failed its comparison with measurements on such contacts. Against published barriers of 12 compound contacts on Si and Ge, half of them sputtered nitrides and most with one reading, it was 0.30 eV off (root mean square). The difference between two contacts was 0.36 eV off, which is worse than the 0.26 eV of predicting none, and had the right sign in only 7 of 18 pairs that differ by 0.2 eV or more. Three of the nitrides, including the worst miss, had an amorphous layer at the interface, which the calculation lacks, but it fails without them too. SiGe and interface energies are unchecked. So these values are this method's, and aren't known to be a real contact's.", "properties": {}}, "known_limit": "In the comparison with measurements, six of the seven contacts on Ge whose electron barriers were calculated under 0.35 eV measure 0.49 to 0.60 eV. So a low calculated electron barrier on Ge, or a high one for holes, is probably not a real contact's.", "notes": ["every interface is clean and at 0 K; the search lets the outer 3 to 4 Å of each crystal mix, which for a reactive metal can take up most or all of the contact, as that may be only 11 Å thick", "the search is short and can miss the lowest arrangement, and the barriers have no image lowering or band bending", "the k-mesh is shifted to leave out the zone's centre, so states at a band's very edge aren't sampled; a negative barrier means that the Fermi level lies in the band, and its size is rough", "VASP supplied the band edges' small steps from the k-mesh to the true extrema, and the spin–orbit shift"], "caution": "Some of these results are doubtful; see the notes after them.", "electron_barrier_eV": 0.49, "hole_barrier_eV": 0.16, "hse06_band_gap_eV": 0.65, "interface_energy_J_per_m2": 1.41, "interface_energy_with_no_reservoir_J_per_m2": 1.65, "values_are": "means over the cells", "cells_without_a_result": 0, "barrier_standard_error_eV": 0.08, "barrier_standard_error_is": "from the 0.14 eV by which such a contact's cells usually scatter", "chemical_potentials_against_the_elements_eV": {"Ge": 0.0, "Ta": -0.44, "B": -0.88}, "cells": [{"contact_face": "(101)", "contact_strains_percent": [6.2, -1.9], "area_angstrom2": 45.6, "formula": "B15Ge48Ta32", "electron_barrier_eV": 0.47, "hole_barrier_eV": 0.19, "interface_energy_J_per_m2": 1.39, "rough_electron_barriers_at_the_semiconductors_upper_and_lower_faces_from_the_field_in_its_middle_eV": [0.63, 0.3], "k_mesh": [6, 4, 1], "largest_force_eV_per_angstrom": 0.042, "relaxation_settled": true, "thickest_mixed_layer_angstrom": 0.1, "contact_atoms": 47, "contact_atoms_over_3.6_angstrom_from_the_semiconductors": 29, "structure_from_the_learned_potential": {"lattice_angstrom": [[0.0, 5.676, 0.0], [-8.027, 0.0, 0.0], [0.727, 1.207, 38.236]], "species": ["Ta", "Ta", "B", "B", "Ta", "Ta", "B", "B", "Ta", "Ta", "Ta", "Ta", "Ge", "Ge", "Ge", "Ge", "Ge", "Ge", "Ge", "Ge", "Ge", "Ge", "Ge", "Ge", "Ge", "Ge", "Ge", "Ge", "Ge", "Ge", "Ge", "Ge", "Ge", "Ge", "Ge", "Ge", "Ge", "Ge", "Ge", "Ge", "Ge", "Ge", "Ge", "Ge", "Ge", "Ge", "Ge", "Ge", "Ge", "Ge", "Ge", "Ge", "Ge", "Ge", "Ge", "Ge", "Ge", "Ge", "Ge", "Ta", "Ge", "Ta", "Ta", "Ta", "B", "Ta", "Ta", "B", "B", "Ta", "Ta", "Ta", "Ta", "B", "B", "Ta", "Ta", "Ta", "Ta", "B", "B", "Ta", "Ta", "Ta", "Ta", "B", "B", "Ta", "Ta", "Ta", "Ta", "B", "B", "Ta", "Ta"], "cartesian_positions_angstrom": [[-2.994, 3.428, -14.862], [-7.015, 0.597, -14.801], [-4.768, 5.237, -14.318], [-0.754, 2.382, -14.305], [-2.239, 0.429, -14.246], [-6.245, 3.282, -14.217], [-2.066, 2.414, -13.026], [-5.982, 5.294, -12.975], [-0.584, 4.259, -12.772], [-4.627, 1.466, -12.792], [-3.758, 4.234, -12.342], [-7.82, 1.473, -12.244], [-6.158, 3.576, -11.47], [-2.183, 0.525, -11.528], [-1.93, 2.864, -10.762], [-7.748, 5.15, -10.263], [-6.05, 1.373, -10.076], [-4.158, 5.444, -10.079], [-2.014, 2.774, -8.144], [-6.029, 2.803, -8.033], [-0.033, 4.208, -7.996], [-3.986, 4.218, -7.958], [-6.02, 1.419, -6.02], [-2.007, 1.419, -6.02], [-4.013, 0.0, -6.02], [0.0, 0.0, -6.02], [-4.013, 4.257, -4.013], [0.0, 4.257, -4.013], [-2.007, 2.838, -4.013], [-6.02, 2.838, -4.013], [-2.007, 1.419, -2.007], [-6.02, 1.419, -2.007], [0.0, 0.0, -2.007], [-4.013, 0.0, -2.007], [0.0, 4.257, 0.0], [-4.013, 4.257, 0.0], [-6.02, 2.838, 0.0], [-2.007, 2.838, 0.0], [-6.02, 1.419, 2.007], [-2.007, 1.419, 2.007], [-4.013, 0.0, 2.007], [0.0, 0.0, 2.007], [-4.013, 4.257, 4.013], [0.0, 4.257, 4.013], [-2.007, 2.838, 4.013], [-6.02, 2.838, 4.013], [-2.007, 1.419, 6.02], [-6.02, 1.419, 6.02], [0.0, 0.0, 6.02], [-4.013, 0.0, 6.02], [-2.011, 2.909, 7.952], [-7.962, 4.244, 8.028], [-4.067, 4.235, 8.041], [-6.01, 2.742, 8.117], [-2.108, 1.219, 9.686], [-8.049, 5.603, 10.083], [-6.01, 1.372, 10.234], [-4.004, 5.328, 10.267], [-1.705, 2.628, 11.627], [-4.083, 1.556, 12.247], [-5.735, 3.689, 12.364], [-0.196, 4.592, 12.452], [-7.412, 1.668, 12.882], [-3.254, 4.559, 12.866], [-1.85, 0.738, 12.988], [-5.702, 5.581, 14.24], [-1.707, 2.704, 14.331], [-3.162, 0.762, 14.344], [-7.252, 3.587, 14.416], [-4.936, 2.557, 14.821], [-0.954, 5.43, 14.922], [-3.509, 4.585, 16.002], [-7.484, 1.758, 16.016], [-5.296, 0.753, 16.556], [-1.307, 3.583, 16.592], [-2.77, 1.634, 16.657], [-6.746, 4.48, 16.636], [-5.085, 2.713, 17.936], [-1.062, 5.546, 17.944], [-6.539, 0.766, 18.027], [-2.539, 3.6, 18.036], [-4.335, 5.431, 18.559], [-0.32, 2.59, 18.561], [-2.87, 1.77, 19.716], [-6.88, 4.605, 19.714], [-4.676, 3.592, 20.254], [-0.657, 0.756, 20.252], [-2.125, 4.487, 20.336], [-6.139, 1.648, 20.338], [-4.461, 5.561, 21.625], [-0.439, 2.723, 21.63], [-5.909, 3.611, 21.712], [-1.891, 0.776, 21.699], [-3.719, 2.595, 22.267], [-7.722, 5.439, 22.273]]}, "structure_relaxed_in_r2scan": {"lattice_angstrom": [[0.0, 5.676, 0.0], [-8.027, 0.0, 0.0], [0.743, 1.207, 38.201]], "species": ["Ta", "Ta", "B", "B", "Ta", "Ta", "B", "B", "Ta", "Ta", "Ta", "Ta", "Ge", "Ge", "Ge", "Ge", "Ge", "Ge", "Ge", "Ge", "Ge", "Ge", "Ge", "Ge", "Ge", "Ge", "Ge", "Ge", "Ge", "Ge", "Ge", "Ge", "Ge", "Ge", "Ge", "Ge", "Ge", "Ge", "Ge", "Ge", "Ge", "Ge", "Ge", "Ge", "Ge", "Ge", "Ge", "Ge", "Ge", "Ge", "Ge", "Ge", "Ge", "Ge", "Ge", "Ge", "Ge", "Ge", "Ge", "Ta", "Ge", "Ta", "Ta", "Ta", "B", "Ta", "Ta", "B", "B", "Ta", "Ta", "Ta", "Ta", "B", "B", "Ta", "Ta", "Ta", "Ta", "B", "B", "Ta", "Ta", "Ta", "Ta", "B", "B", "Ta", "Ta", "Ta", "Ta", "B", "B", "Ta", "Ta"], "cartesian_positions_angstrom": [[-3.016, 3.367, -14.838], [-7.036, 0.56, -14.832], [-4.793, 5.209, -14.347], [-0.76, 2.335, -14.312], [-2.207, 0.39, -14.246], [-6.224, 3.243, -14.233], [-2.045, 2.356, -12.993], [-6.023, 5.267, -12.983], [-0.582, 4.229, -12.788], [-4.63, 1.407, -12.829], [-3.768, 4.226, -12.353], [-7.778, 1.387, -12.283], [-6.166, 3.475, -11.533], [-2.195, 0.498, -11.528], [-1.967, 2.854, -10.756], [-7.711, 5.064, -10.29], [-6.16, 1.37, -10.045], [-4.352, 5.363, -10.129], [-2.01, 2.787, -8.149], [-6.057, 2.806, -8.01], [-0.045, 4.231, -7.994], [-3.999, 4.221, -7.976], [-6.02, 1.419, -6.02], [-2.007, 1.419, -6.02], [-4.013, 0.0, -6.02], [0.0, 0.0, -6.02], [-4.013, 4.257, -4.013], [0.0, 4.257, -4.013], [-2.007, 2.838, -4.013], [-6.02, 2.838, -4.013], [-2.007, 1.419, -2.007], [-6.02, 1.419, -2.007], [0.0, 0.0, -2.007], [-4.013, 0.0, -2.007], [0.0, 4.257, 0.0], [-4.013, 4.257, 0.0], [-6.02, 2.838, 0.0], [-2.007, 2.838, 0.0], [-6.02, 1.419, 2.007], [-2.007, 1.419, 2.007], [-4.013, 0.0, 2.007], [0.0, 0.0, 2.007], [-4.013, 4.257, 4.013], [0.0, 4.257, 4.013], [-2.007, 2.838, 4.013], [-6.02, 2.838, 4.013], [-2.007, 1.419, 6.02], [-6.02, 1.419, 6.02], [0.0, 0.0, 6.02], [-4.013, 0.0, 6.02], [-2.028, 2.889, 7.961], [-7.977, 4.233, 8.02], [-4.074, 4.24, 8.035], [-6.01, 2.742, 8.124], [-2.075, 1.215, 9.699], [-8.025, 5.576, 10.089], [-5.988, 1.313, 10.184], [-3.95, 5.315, 10.272], [-1.829, 2.668, 11.592], [-4.176, 1.515, 12.248], [-5.852, 3.652, 12.328], [-0.338, 4.562, 12.443], [-7.497, 1.634, 12.877], [-3.337, 4.55, 12.864], [-1.897, 0.698, 12.965], [-5.832, 5.552, 14.195], [-1.828, 2.664, 14.301], [-3.238, 0.73, 14.334], [-7.34, 3.558, 14.403], [-5.05, 2.538, 14.783], [-1.027, 5.399, 14.923], [-3.566, 4.538, 15.976], [-7.564, 1.726, 15.999], [-5.335, 0.722, 16.495], [-1.346, 3.541, 16.536], [-2.822, 1.62, 16.653], [-6.789, 4.469, 16.631], [-5.162, 2.675, 17.873], [-1.156, 5.502, 17.904], [-6.621, 0.75, 18.017], [-2.619, 3.576, 18.016], [-4.39, 5.416, 18.515], [-0.369, 2.573, 18.538], [-2.894, 1.713, 19.677], [-6.913, 4.566, 19.672], [-4.677, 3.555, 20.195], [-0.661, 0.706, 20.207], [-2.127, 4.452, 20.313], [-6.135, 1.631, 20.309], [-4.487, 5.516, 21.564], [-0.485, 2.663, 21.575], [-5.946, 3.587, 21.694], [-1.94, 0.737, 21.688], [-3.719, 2.566, 22.215], [-7.736, 5.391, 22.242]]}}, {"contact_face": "(001)", "contact_strains_percent": [4.0, -1.9], "area_angstrom2": 68.3, "formula": "B20Ge82Ta48", "electron_barrier_eV": 0.36, "hole_barrier_eV": 0.29, "interface_energy_J_per_m2": 1.22, "k_mesh": [6, 2, 1], "largest_force_eV_per_angstrom": 0.019, "relaxation_settled": true, "thickest_mixed_layer_angstrom": 0.0, "contact_atoms": 68, "contact_atoms_over_3.6_angstrom_from_the_semiconductors": 44, "structure_from_the_learned_potential": {"lattice_angstrom": [[0.0, 5.676, 0.0], [-12.04, 0.0, 0.0], [-1.006, 2.841, 40.71]], "species": ["Ta", "Ta", "Ta", "Ta", "Ta", "Ta", "Ta", "Ta", "B", "B", "B", "B", "Ta", "Ta", "Ta", "Ta", "Ta", "Ta", "Ta", "Ta", "Ge", "Ge", "Ge", "Ge", "Ge", "Ge", "Ge", "Ge", "Ge", "Ge", "Ge", "Ge", "Ge", "Ge", "Ge", "Ge", "Ge", "Ge", "Ge", "Ge", "Ge", "Ge", "Ge", "Ge", "Ge", "Ge", "Ge", "Ge", "Ge", "Ge", "Ge", "Ge", "Ge", "Ge", "Ge", "Ge", "Ge", "Ge", "Ge", "Ge", "Ge", "Ge", "Ge", "Ge", "Ge", "Ge", "Ge", "Ge", "Ge", "Ge", "Ge", "Ge", "Ge", "Ge", "Ge", "Ge", "Ge", "Ge", "Ge", "Ge", "Ge", "Ge", "Ge", "Ge", "Ge", "Ge", "Ge", "Ge", "Ge", "Ge", "Ge", "Ge", "Ge", "Ge", "Ge", "Ge", "Ge", "Ge", "Ge", "Ge", "Ge", "Ge", "Ta", "Ta", "Ta", "Ta", "Ta", "Ta", "Ta", "Ta", "B", "B", "B", "B", "Ta", "Ta", "Ta", "Ta", "Ta", "Ta", "Ta", "Ta", "B", "B", "B", "B", "Ta", "Ta", "Ta", "Ta", "Ta", "Ta", "Ta", "Ta", "B", "B", "B", "B", "Ta", "Ta", "Ta", "Ta", "Ta", "Ta", "Ta", "Ta", "B", "B", "B", "B"], "cartesian_positions_angstrom": [[-11.298, 0.139, -16.741], [-0.243, 2.894, -16.739], [-2.386, 1.116, -16.73], [-8.395, 1.108, -16.724], [-5.287, 0.153, -16.707], [-3.357, 3.855, -16.718], [-9.37, 3.849, -16.719], [-6.255, 2.892, -16.693], [-1.3, 4.844, -15.746], [-10.351, 2.001, -15.399], [-7.35, 4.826, -15.711], [-4.328, 2.021, -15.292], [-0.312, 0.989, -14.316], [-3.194, 0.066, -14.322], [-6.384, 1.003, -14.306], [-2.262, 3.027, -14.326], [-9.292, 0.066, -14.313], [-11.403, 3.906, -14.316], [-5.377, 3.987, -14.276], [-8.359, 2.98, -14.246], [-4.226, 1.911, -12.827], [-10.282, 1.847, -12.581], [-7.323, 4.982, -12.437], [-1.089, 4.949, -12.4], [-6.65, 2.55, -12.136], [-3.71, 4.345, -12.13], [-0.841, 2.441, -12.15], [-9.865, 4.285, -12.077], [-10.088, 1.239, -10.13], [-7.966, 5.624, -10.064], [-3.964, 0.127, -10.057], [-0.102, 5.508, -10.041], [-1.883, 1.504, -9.965], [-6.057, 1.496, -9.942], [-10.038, 2.747, -8.114], [-3.998, 4.337, -8.052], [-8.055, 4.221, -8.044], [-12.02, 4.191, -7.999], [-5.997, 2.912, -7.975], [-2.019, 2.884, -7.979], [-2.007, 1.419, -6.02], [-10.033, 1.419, -6.02], [-6.02, 1.419, -6.02], [0.0, 0.0, -6.02], [-8.027, 0.0, -6.02], [-4.013, 0.0, -6.02], [0.0, 4.257, -4.013], [-8.027, 4.257, -4.013], [-4.013, 4.257, -4.013], [-10.033, 2.838, -4.013], [-6.02, 2.838, -4.013], [-2.007, 2.838, -4.013], [-10.033, 1.419, -2.007], [-6.02, 1.419, -2.007], [-2.007, 1.419, -2.007], [-8.027, 0.0, -2.007], [-4.013, 0.0, -2.007], [0.0, 0.0, -2.007], [-8.027, 4.257, 0.0], [-4.013, 4.257, 0.0], [0.0, 4.257, 0.0], [-6.02, 2.838, 0.0], [-2.007, 2.838, 0.0], [-10.033, 2.838, 0.0], [-6.02, 1.419, 2.007], [-2.007, 1.419, 2.007], [-10.033, 1.419, 2.007], [-4.013, 0.0, 2.007], [0.0, 0.0, 2.007], [-8.027, 0.0, 2.007], [-4.013, 4.257, 4.013], [0.0, 4.257, 4.013], [-8.027, 4.257, 4.013], [-2.007, 2.838, 4.013], [-10.033, 2.838, 4.013], [-6.02, 2.838, 4.013], [-2.007, 1.419, 6.02], [-10.033, 1.419, 6.02], [-6.02, 1.419, 6.02], [0.0, 0.0, 6.02], [-8.027, 0.0, 6.02], [-4.013, 0.0, 6.02], [-6.037, 2.879, 7.98], [-10.011, 2.91, 7.977], [-4.0, 4.187, 7.996], [-0.03, 4.218, 8.044], [-8.013, 4.337, 8.054], [-2.015, 2.748, 8.113], [-10.076, 1.496, 9.945], [-5.901, 1.502, 9.968], [-4.121, 5.504, 10.039], [-11.984, 5.62, 10.066], [-7.982, 0.125, 10.064], [-2.065, 1.233, 10.12], [-1.826, 4.28, 12.074], [-7.715, 4.333, 12.128], [-10.668, 2.566, 12.129], [-4.844, 2.445, 12.144], [-5.101, 4.955, 12.4], [-11.336, 4.999, 12.44], [-2.258, 1.842, 12.561], [-8.244, 1.911, 12.817], [-0.342, 2.981, 14.238], [-9.39, 3.986, 14.268], [-3.378, 3.909, 14.312], [-10.396, 1.016, 14.3], [-1.276, 0.075, 14.306], [-6.278, 3.026, 14.319], [-7.214, 0.071, 14.318], [-4.326, 0.995, 14.31], [-8.345, 2.024, 15.295], [-11.364, 4.831, 15.694], [-2.332, 2.005, 15.405], [-5.315, 4.847, 15.733], [-10.27, 2.896, 16.682], [-7.373, 3.86, 16.709], [-9.303, 0.156, 16.7], [-1.346, 3.857, 16.708], [-0.368, 1.113, 16.713], [-6.401, 1.12, 16.721], [-4.263, 2.898, 16.731], [-3.277, 0.142, 16.734], [-2.316, 2.004, 18.183], [-8.337, 2.006, 18.178], [-5.331, 4.846, 17.675], [-11.344, 4.836, 17.649], [-7.274, 0.053, 19.141], [-1.246, 0.053, 19.133], [-3.383, 3.957, 19.145], [-9.408, 3.958, 19.125], [-4.37, 1.024, 19.144], [-10.389, 1.02, 19.127], [-6.289, 2.991, 19.143], [-0.265, 2.987, 19.13], [-5.331, 4.844, 20.614], [-11.342, 4.841, 20.597], [-8.341, 2.005, 20.092], [-2.313, 2.003, 20.099], [-10.274, 2.89, 21.56], [-4.264, 2.889, 21.565], [-6.401, 1.12, 21.574], [-0.369, 1.119, 21.555], [-7.382, 3.858, 21.571], [-1.357, 3.86, 21.557], [-9.295, 0.152, 21.564], [-3.277, 0.15, 21.564], [-8.333, 1.998, 23.052], [-2.318, 2.008, 23.029], [-11.344, 4.84, 22.51], [-5.33, 4.842, 22.524]]}, "structure_relaxed_in_r2scan": {"lattice_angstrom": [[0.0, 5.676, 0.0], [-12.04, 0.0, 0.0], [-1.002, 2.834, 40.636]], "species": ["Ta", "Ta", "Ta", "Ta", "Ta", "Ta", "Ta", "Ta", "B", "B", "B", "B", "Ta", "Ta", "Ta", "Ta", "Ta", "Ta", "Ta", "Ta", "Ge", "Ge", "Ge", "Ge", "Ge", "Ge", "Ge", "Ge", "Ge", "Ge", "Ge", "Ge", "Ge", "Ge", "Ge", "Ge", "Ge", "Ge", "Ge", "Ge", "Ge", "Ge", "Ge", "Ge", "Ge", "Ge", "Ge", "Ge", "Ge", "Ge", "Ge", "Ge", "Ge", "Ge", "Ge", "Ge", "Ge", "Ge", "Ge", "Ge", "Ge", "Ge", "Ge", "Ge", "Ge", "Ge", "Ge", "Ge", "Ge", "Ge", "Ge", "Ge", "Ge", "Ge", "Ge", "Ge", "Ge", "Ge", "Ge", "Ge", "Ge", "Ge", "Ge", "Ge", "Ge", "Ge", "Ge", "Ge", "Ge", "Ge", "Ge", "Ge", "Ge", "Ge", "Ge", "Ge", "Ge", "Ge", "Ge", "Ge", "Ge", "Ge", "Ta", "Ta", "Ta", "Ta", "Ta", "Ta", "Ta", "Ta", "B", "B", "B", "B", "Ta", "Ta", "Ta", "Ta", "Ta", "Ta", "Ta", "Ta", "B", "B", "B", "B", "Ta", "Ta", "Ta", "Ta", "Ta", "Ta", "Ta", "Ta", "B", "B", "B", "B", "Ta", "Ta", "Ta", "Ta", "Ta", "Ta", "Ta", "Ta", "B", "B", "B", "B"], "cartesian_positions_angstrom": [[-11.305, 0.146, -16.712], [-0.272, 2.924, -16.71], [-2.358, 1.122, -16.709], [-8.359, 1.104, -16.69], [-5.288, 0.165, -16.693], [-3.354, 3.884, -16.701], [-9.358, 3.879, -16.689], [-6.285, 2.925, -16.676], [-1.308, 4.865, -15.678], [-10.347, 2.01, -15.408], [-7.333, 4.837, -15.639], [-4.331, 2.047, -15.334], [-0.293, 1.0, -14.285], [-3.223, 0.133, -14.304], [-6.349, 1.016, -14.281], [-2.26, 3.031, -14.304], [-9.303, 0.096, -14.308], [-11.374, 3.874, -14.299], [-5.346, 3.977, -14.258], [-8.362, 2.974, -14.205], [-4.186, 1.929, -12.674], [-10.238, 1.841, -12.48], [-7.308, 5.008, -12.414], [-1.025, 4.935, -12.335], [-6.676, 2.538, -12.129], [-3.696, 4.428, -12.118], [-0.889, 2.369, -12.117], [-9.942, 4.388, -12.073], [-10.085, 1.245, -10.072], [-7.982, 5.597, -10.044], [-3.98, 0.146, -10.051], [-0.079, 5.521, -9.972], [-1.873, 1.47, -9.928], [-6.105, 1.482, -9.927], [-10.034, 2.759, -8.086], [-4.012, 4.337, -8.049], [-8.047, 4.215, -8.025], [-12.026, 4.176, -7.969], [-5.994, 2.908, -7.968], [-2.036, 2.893, -7.974], [-2.007, 1.419, -6.02], [-10.033, 1.419, -6.02], [-6.02, 1.419, -6.02], [0.0, 0.0, -6.02], [-8.027, 0.0, -6.02], [-4.013, 0.0, -6.02], [0.0, 4.257, -4.013], [-8.027, 4.257, -4.013], [-4.013, 4.257, -4.013], [-10.033, 2.838, -4.013], [-6.02, 2.838, -4.013], [-2.007, 2.838, -4.013], [-10.033, 1.419, -2.007], [-6.02, 1.419, -2.007], [-2.007, 1.419, -2.007], [-8.027, 0.0, -2.007], [-4.013, 0.0, -2.007], [0.0, 0.0, -2.007], [-8.027, 4.257, 0.0], [-4.013, 4.257, 0.0], [0.0, 4.257, 0.0], [-6.02, 2.838, 0.0], [-2.007, 2.838, 0.0], [-10.033, 2.838, 0.0], [-6.02, 1.419, 2.007], [-2.007, 1.419, 2.007], [-10.033, 1.419, 2.007], [-4.013, 0.0, 2.007], [0.0, 0.0, 2.007], [-8.027, 0.0, 2.007], [-4.013, 4.257, 4.013], [0.0, 4.257, 4.013], [-8.027, 4.257, 4.013], [-2.007, 2.838, 4.013], [-10.033, 2.838, 4.013], [-6.02, 2.838, 4.013], [-2.007, 1.419, 6.02], [-10.033, 1.419, 6.02], [-6.02, 1.419, 6.02], [0.0, 0.0, 6.02], [-8.027, 0.0, 6.02], [-4.013, 0.0, 6.02], [-6.051, 2.892, 7.975], [-10.01, 2.907, 7.968], [-4.0, 4.175, 7.97], [-0.023, 4.215, 8.026], [-8.027, 4.336, 8.049], [-2.009, 2.757, 8.087], [-10.122, 1.481, 9.927], [-5.891, 1.469, 9.93], [-4.096, 5.52, 9.974], [-12.0, 5.596, 10.046], [-7.997, 0.145, 10.05], [-2.063, 1.246, 10.077], [-1.92, 4.386, 12.078], [-7.709, 4.43, 12.12], [-10.685, 2.54, 12.13], [-4.913, 2.36, 12.121], [-5.038, 4.932, 12.339], [-11.319, 5.006, 12.414], [-2.213, 1.84, 12.488], [-8.2, 1.931, 12.678], [-0.332, 2.972, 14.208], [-9.359, 3.979, 14.26], [-3.349, 3.87, 14.304], [-10.36, 1.014, 14.281], [-1.273, 0.09, 14.312], [-6.271, 3.034, 14.307], [-7.237, 0.133, 14.305], [-4.308, 0.997, 14.29], [-8.34, 2.05, 15.337], [-11.341, 4.836, 15.643], [-2.32, 2.005, 15.408], [-5.324, 4.863, 15.685], [-10.294, 2.924, 16.68], [-7.368, 3.884, 16.71], [-9.3, 0.169, 16.694], [-1.328, 3.873, 16.689], [-0.329, 1.103, 16.695], [-6.373, 1.12, 16.711], [-4.286, 2.921, 16.714], [-3.275, 0.141, 16.715], [-2.307, 2.013, 18.094], [-8.33, 2.021, 18.108], [-5.328, 4.859, 17.689], [-11.328, 4.852, 17.677], [-7.293, 0.08, 19.124], [-1.272, 0.076, 19.103], [-3.337, 3.955, 19.114], [-9.359, 3.953, 19.105], [-4.366, 1.04, 19.118], [-10.376, 1.044, 19.114], [-6.277, 2.994, 19.125], [-0.252, 2.989, 19.11], [-5.318, 4.855, 20.526], [-11.339, 4.852, 20.517], [-8.332, 2.019, 20.121], [-2.306, 2.013, 20.114], [-10.302, 2.916, 21.53], [-4.287, 2.916, 21.522], [-6.352, 1.115, 21.541], [-0.327, 1.117, 21.521], [-7.373, 3.884, 21.529], [-1.349, 3.876, 21.519], [-9.287, 0.154, 21.529], [-3.266, 0.153, 21.517], [-8.32, 2.014, 22.962], [-2.318, 2.019, 22.95], [-11.339, 4.853, 22.545], [-5.318, 4.857, 22.54]]}}, {"contact_face": "(301)", "contact_strains_percent": [2.2, -1.9], "area_angstrom2": 91.1, "formula": "B28Ge104Ta60", "electron_barrier_eV": 0.64, "hole_barrier_eV": 0.02, "interface_energy_J_per_m2": 1.61, "k_mesh": [6, 2, 1], "largest_force_eV_per_angstrom": 0.058, "relaxation_settled": true, "thickest_mixed_layer_angstrom": 0.0, "contact_atoms": 88, "contact_atoms_over_3.6_angstrom_from_the_semiconductors": 56, "structure_from_the_learned_potential": {"lattice_angstrom": [[0.0, 5.676, 0.0], [-16.053, 0.0, 0.0], [-6.596, -0.954, 38.809]], "species": ["B", "B", "Ta", "Ta", "Ta", "Ta", "B", "B", "Ta", "Ta", "Ta", "Ta", "B", "B", "Ta", "Ta", "Ta", "Ta", "B", "B", "Ta", "Ta", "Ta", "Ta", "Ge", "Ge", "Ge", "Ge", "Ge", "Ge", "Ge", "Ge", "Ge", "Ge", "Ge", "Ge", "Ge", "Ge", "Ge", "Ge", "Ge", "Ge", "Ge", "Ge", "Ge", "Ge", "Ge", "Ge", "Ge", "Ge", "Ge", "Ge", "Ge", "Ge", "Ge", "Ge", "Ge", "Ge", "Ge", "Ge", "Ge", "Ge", "Ge", "Ge", "Ge", "Ge", "Ge", "Ge", "Ge", "Ge", "Ge", "Ge", "Ge", "Ge", "Ge", "Ge", "Ge", "Ge", "Ge", "Ge", "Ge", "Ge", "Ge", "Ge", "Ge", "Ge", "Ge", "Ge", "Ge", "Ge", "Ge", "Ge", "Ge", "Ge", "Ge", "Ge", "Ge", "Ge", "Ge", "Ge", "Ge", "Ge", "Ge", "Ge", "Ge", "Ge", "Ge", "Ge", "Ge", "Ge", "Ge", "Ge", "Ge", "Ge", "Ge", "Ge", "Ge", "Ge", "Ge", "Ge", "Ge", "Ge", "Ge", "Ge", "Ge", "Ge", "Ge", "Ge", "Ta", "Ta", "Ta", "Ta", "B", "B", "Ta", "Ta", "Ta", "Ta", "B", "B", "Ta", "Ta", "Ta", "Ta", "B", "B", "Ta", "Ta", "Ta", "Ta", "B", "B", "Ta", "Ta", "Ta", "Ta", "B", "B", "Ta", "Ta", "Ta", "Ta", "B", "B", "Ta", "Ta", "Ta", "Ta", "B", "B", "Ta", "Ta", "Ta", "Ta", "B", "B", "Ta", "Ta", "Ta", "Ta", "B", "B", "Ta", "Ta", "Ta", "Ta", "B", "B", "Ta", "Ta", "Ta", "Ta"], "cartesian_positions_angstrom": [[-7.57, 1.191, -16.381], [-15.596, 4.004, -16.369], [-6.278, 4.932, -15.793], [-14.311, 2.073, -15.786], [-3.672, 0.306, -15.876], [-11.673, 3.142, -15.868], [-2.404, 4.015, -15.256], [-10.392, 1.192, -15.275], [-0.646, 0.117, -15.05], [-13.963, 4.984, -14.922], [-8.642, 3.033, -14.964], [-5.935, 2.141, -14.89], [-12.16, 1.199, -14.653], [-4.208, 4.042, -14.678], [-8.279, 0.328, -14.156], [-0.246, 3.171, -14.027], [-10.9, 4.925, -13.995], [-2.954, 2.103, -13.958], [-15.015, 1.187, -13.758], [-6.829, 4.099, -13.649], [-2.744, 4.889, -13.074], [-13.349, 2.904, -13.137], [-10.567, 1.987, -13.007], [-5.317, 0.193, -13.003], [-12.957, 0.319, -12.656], [-4.958, 3.259, -12.631], [-0.743, 0.867, -12.56], [-7.574, 2.172, -12.44], [-8.839, 4.303, -12.19], [-1.627, 3.087, -11.55], [-15.257, 3.753, -11.472], [-11.584, 3.972, -11.45], [-3.764, 5.592, -10.494], [-6.167, 1.288, -10.398], [-10.095, 1.483, -10.242], [-14.018, 1.691, -10.165], [-15.87, 0.091, -10.034], [-8.206, 5.535, -10.02], [-1.95, 1.437, -9.779], [-12.034, 0.066, -9.804], [-4.051, 4.323, -8.232], [-6.001, 2.737, -8.213], [-10.036, 2.775, -8.094], [-16.007, 4.304, -8.001], [-14.037, 2.862, -7.988], [-8.027, 4.173, -8.023], [-2.013, 2.951, -7.909], [-12.025, 4.22, -7.916], [-14.047, 1.419, -6.02], [-10.033, 1.419, -6.02], [-6.02, 1.419, -6.02], [-2.007, 1.419, -6.02], [-12.04, 0.0, -6.02], [-8.027, 0.0, -6.02], [-4.013, 0.0, -6.02], [0.0, 0.0, -6.02], [-12.04, 4.257, -4.013], [-8.027, 4.257, -4.013], [-4.013, 4.257, -4.013], [0.0, 4.257, -4.013], [-10.033, 2.838, -4.013], [-6.02, 2.838, -4.013], [-2.007, 2.838, -4.013], [-14.047, 2.838, -4.013], [-10.033, 1.419, -2.007], [-6.02, 1.419, -2.007], [-2.007, 1.419, -2.007], [-14.047, 1.419, -2.007], [-8.027, 0.0, -2.007], [-4.013, 0.0, -2.007], [0.0, 0.0, -2.007], [-12.04, 0.0, -2.007], [-8.027, 4.257, 0.0], [-4.013, 4.257, 0.0], [0.0, 4.257, 0.0], [-12.04, 4.257, 0.0], [-6.02, 2.838, 0.0], [-2.007, 2.838, 0.0], [-14.047, 2.838, 0.0], [-10.033, 2.838, 0.0], [-6.02, 1.419, 2.007], [-2.007, 1.419, 2.007], [-14.047, 1.419, 2.007], [-10.033, 1.419, 2.007], [-4.013, 0.0, 2.007], [0.0, 0.0, 2.007], [-12.04, 0.0, 2.007], [-8.027, 0.0, 2.007], [-4.013, 4.257, 4.013], [0.0, 4.257, 4.013], [-12.04, 4.257, 4.013], [-8.027, 4.257, 4.013], [-2.007, 2.838, 4.013], [-14.047, 2.838, 4.013], [-10.033, 2.838, 4.013], [-6.02, 2.838, 4.013], [-2.007, 1.419, 6.02], [-14.047, 1.419, 6.02], [-10.033, 1.419, 6.02], [-6.02, 1.419, 6.02], [0.0, 0.0, 6.02], [-12.04, 0.0, 6.02], [-8.027, 0.0, 6.02], [-4.013, 0.0, 6.02], [-4.005, 4.143, 7.909], [-10.047, 2.876, 7.916], [-8.034, 4.232, 7.989], [-14.043, 2.922, 8.02], [-6.065, 2.79, 8.0], [-12.036, 4.322, 8.096], [-0.016, 4.356, 8.211], [-1.967, 2.774, 8.229], [-10.031, 1.351, 9.802], [-4.059, 5.661, 9.776], [-13.867, 1.559, 10.015], [-6.2, 1.32, 10.025], [-8.052, 5.396, 10.172], [-11.976, 5.617, 10.243], [-15.904, 0.125, 10.399], [-2.252, 1.505, 10.492], [-10.49, 3.137, 11.432], [-6.802, 3.33, 11.467], [-4.385, 4.011, 11.545], [-13.211, 2.792, 12.179], [-14.477, 4.934, 12.434], [-5.263, 0.564, 12.551], [-1.063, 3.86, 12.608], [-9.106, 1.111, 12.647], [-0.683, 1.257, 13.002], [-11.493, 5.118, 12.998], [-8.712, 4.204, 13.12], [-3.263, 2.216, 13.069], [-15.221, 3.012, 13.644], [-7.047, 0.241, 13.747], [-3.061, 5.008, 13.952], [-5.761, 3.933, 14.015], [-11.159, 2.182, 13.989], [-13.78, 1.104, 14.146], [-1.802, 3.063, 14.672], [-9.9, 0.229, 14.645], [-13.416, 4.074, 14.953], [-0.074, 4.963, 14.877], [-8.098, 2.122, 14.909], [-5.362, 1.311, 15.041], [-11.67, 0.236, 15.268], [-3.609, 3.089, 15.25], [-10.387, 3.963, 15.856], [-2.336, 1.124, 15.866], [-7.753, 5.033, 15.774], [-15.782, 2.178, 15.781], [-6.468, 3.098, 16.363], [-14.493, 0.236, 16.372], [-10.024, 1.265, 16.765], [-1.987, 4.102, 16.767], [-12.743, 2.076, 16.65], [-4.706, 4.906, 16.624], [-8.274, 3.078, 17.081], [-0.242, 0.232, 17.079], [-12.397, 5.029, 17.526], [-4.354, 2.195, 17.548], [-6.98, 1.134, 17.687], [-15.009, 3.964, 17.676], [-11.118, 3.082, 18.154], [-3.085, 0.238, 18.152], [-6.634, 4.095, 18.556], [-14.662, 1.253, 18.561], [-9.355, 4.907, 18.45], [-1.325, 2.062, 18.452], [-4.874, 0.234, 18.849], [-12.904, 3.077, 18.854], [-9.012, 2.194, 19.339], [-0.98, 5.03, 19.339], [-3.592, 3.957, 19.461], [-11.624, 1.122, 19.461], [-7.734, 0.239, 19.954], [-15.754, 3.072, 19.947], [-3.248, 1.246, 20.348], [-11.279, 4.091, 20.345], [-5.97, 2.058, 20.242], [-13.995, 4.9, 20.235], [-1.489, 3.067, 20.648], [-9.52, 0.235, 20.65], [-5.625, 5.017, 21.113], [-13.648, 2.187, 21.123], [-0.206, 1.123, 21.272], [-8.25, 3.956, 21.251], [-4.333, 3.069, 21.721], [-12.364, 0.24, 21.721], [-15.912, 4.079, 22.147], [-7.898, 1.247, 22.175], [-2.579, 4.89, 22.032], [-10.617, 2.053, 22.032]]}, "structure_relaxed_in_r2scan": {"lattice_angstrom": [[0.0, 5.676, 0.0], [-16.053, 0.0, 0.0], [-6.592, -0.916, 38.861]], "species": ["B", "B", "Ta", "Ta", "Ta", "Ta", "B", "B", "Ta", "Ta", "Ta", "Ta", "B", "B", "Ta", "Ta", "Ta", "Ta", "B", "B", "Ta", "Ta", "Ta", "Ta", "Ge", "Ge", "Ge", "Ge", "Ge", "Ge", "Ge", "Ge", "Ge", "Ge", "Ge", "Ge", "Ge", "Ge", "Ge", "Ge", "Ge", "Ge", "Ge", "Ge", "Ge", "Ge", "Ge", "Ge", "Ge", "Ge", "Ge", "Ge", "Ge", "Ge", "Ge", "Ge", "Ge", "Ge", "Ge", "Ge", "Ge", "Ge", "Ge", "Ge", "Ge", "Ge", "Ge", "Ge", "Ge", "Ge", "Ge", "Ge", "Ge", "Ge", "Ge", "Ge", "Ge", "Ge", "Ge", "Ge", "Ge", "Ge", "Ge", "Ge", "Ge", "Ge", "Ge", "Ge", "Ge", "Ge", "Ge", "Ge", "Ge", "Ge", "Ge", "Ge", "Ge", "Ge", "Ge", "Ge", "Ge", "Ge", "Ge", "Ge", "Ge", "Ge", "Ge", "Ge", "Ge", "Ge", "Ge", "Ge", "Ge", "Ge", "Ge", "Ge", "Ge", "Ge", "Ge", "Ge", "Ge", "Ge", "Ge", "Ge", "Ge", "Ge", "Ge", "Ge", "Ta", "Ta", "Ta", "Ta", "B", "B", "Ta", "Ta", "Ta", "Ta", "B", "B", "Ta", "Ta", "Ta", "Ta", "B", "B", "Ta", "Ta", "Ta", "Ta", "B", "B", "Ta", "Ta", "Ta", "Ta", "B", "B", "Ta", "Ta", "Ta", "Ta", "B", "B", "Ta", "Ta", "Ta", "Ta", "B", "B", "Ta", "Ta", "Ta", "Ta", "B", "B", "Ta", "Ta", "Ta", "Ta", "B", "B", "Ta", "Ta", "Ta", "Ta", "B", "B", "Ta", "Ta", "Ta", "Ta"], "cartesian_positions_angstrom": [[-7.601, 1.184, -16.399], [-15.621, 3.985, -16.394], [-6.276, 4.924, -15.838], [-14.29, 2.074, -15.856], [-3.65, 0.291, -15.875], [-11.653, 3.13, -15.908], [-2.359, 4.013, -15.283], [-10.354, 1.191, -15.322], [-0.602, 0.113, -15.082], [-13.937, 4.952, -15.003], [-8.643, 3.04, -14.999], [-5.934, 2.14, -14.941], [-12.146, 1.19, -14.707], [-4.236, 4.042, -14.673], [-8.232, 0.327, -14.185], [-0.171, 3.165, -14.027], [-10.881, 4.927, -14.067], [-2.91, 2.093, -14.002], [-14.924, 1.17, -13.779], [-6.803, 4.1, -13.679], [-2.726, 4.861, -13.058], [-13.27, 2.932, -13.227], [-10.562, 1.982, -13.022], [-5.281, 0.171, -13.071], [-12.949, 0.31, -12.746], [-4.94, 3.164, -12.586], [-0.702, 0.81, -12.576], [-7.567, 2.136, -12.472], [-8.867, 4.354, -12.208], [-1.547, 3.052, -11.572], [-15.148, 3.62, -11.436], [-11.597, 4.02, -11.473], [-3.824, 5.606, -10.492], [-6.086, 1.303, -10.303], [-10.083, 1.508, -10.258], [-14.074, 1.645, -10.046], [-15.877, -0.006, -10.014], [-8.176, 5.56, -10.05], [-1.934, 1.382, -9.813], [-12.022, 0.103, -9.812], [-4.052, 4.328, -8.221], [-6.008, 2.768, -8.16], [-10.038, 2.789, -8.1], [-16.043, 4.273, -7.974], [-14.055, 2.873, -7.943], [-8.034, 4.198, -8.027], [-2.032, 2.913, -7.946], [-12.044, 4.237, -7.932], [-14.047, 1.419, -6.02], [-10.033, 1.419, -6.02], [-6.02, 1.419, -6.02], [-2.007, 1.419, -6.02], [-12.04, 0.0, -6.02], [-8.027, 0.0, -6.02], [-4.013, 0.0, -6.02], [0.0, 0.0, -6.02], [-12.04, 4.257, -4.013], [-8.027, 4.257, -4.013], [-4.013, 4.257, -4.013], [0.0, 4.257, -4.013], [-10.033, 2.838, -4.013], [-6.02, 2.838, -4.013], [-2.007, 2.838, -4.013], [-14.047, 2.838, -4.013], [-10.033, 1.419, -2.007], [-6.02, 1.419, -2.007], [-2.007, 1.419, -2.007], [-14.047, 1.419, -2.007], [-8.027, 0.0, -2.007], [-4.013, 0.0, -2.007], [0.0, 0.0, -2.007], [-12.04, 0.0, -2.007], [-8.027, 4.257, 0.0], [-4.013, 4.257, 0.0], [0.0, 4.257, 0.0], [-12.04, 4.257, 0.0], [-6.02, 2.838, 0.0], [-2.007, 2.838, 0.0], [-14.047, 2.838, 0.0], [-10.033, 2.838, 0.0], [-6.02, 1.419, 2.007], [-2.007, 1.419, 2.007], [-14.047, 1.419, 2.007], [-10.033, 1.419, 2.007], [-4.013, 0.0, 2.007], [0.0, 0.0, 2.007], [-12.04, 0.0, 2.007], [-8.027, 0.0, 2.007], [-4.013, 4.257, 4.013], [0.0, 4.257, 4.013], [-12.04, 4.257, 4.013], [-8.027, 4.257, 4.013], [-2.007, 2.838, 4.013], [-14.047, 2.838, 4.013], [-10.033, 2.838, 4.013], [-6.02, 2.838, 4.013], [-2.007, 1.419, 6.02], [-14.047, 1.419, 6.02], [-10.033, 1.419, 6.02], [-6.02, 1.419, 6.02], [0.0, 0.0, 6.02], [-12.04, 0.0, 6.02], [-8.027, 0.0, 6.02], [-4.013, 0.0, 6.02], [-3.986, 4.181, 7.942], [-10.027, 2.861, 7.926], [-8.017, 4.222, 7.942], [-14.037, 2.899, 8.022], [-6.029, 2.823, 7.97], [-12.034, 4.306, 8.097], [-0.01, 4.328, 8.158], [-1.965, 2.769, 8.215], [-10.048, 1.32, 9.804], [-4.08, 5.718, 9.802], [-13.893, 1.538, 10.042], [-6.191, 1.424, 10.008], [-7.998, 5.452, 10.044], [-11.987, 5.591, 10.249], [-15.983, 0.118, 10.297], [-2.192, 1.494, 10.482], [-10.471, 3.08, 11.461], [-6.913, 3.475, 11.427], [-4.461, 4.046, 11.559], [-13.195, 2.744, 12.195], [-14.491, 4.964, 12.459], [-5.306, 0.613, 12.562], [-1.068, 3.934, 12.575], [-9.113, 1.115, 12.731], [-0.725, 1.252, 13.057], [-11.5, 5.118, 13.008], [-8.791, 4.169, 13.21], [-3.281, 2.237, 13.043], [-15.259, 3.001, 13.664], [-7.136, 0.253, 13.766], [-3.097, 5.006, 13.987], [-5.836, 3.934, 14.013], [-11.179, 2.172, 14.054], [-13.828, 1.097, 14.171], [-1.776, 3.056, 14.661], [-9.914, 0.233, 14.692], [-13.417, 4.059, 14.983], [-0.074, 4.959, 14.925], [-8.123, 2.147, 14.986], [-5.404, 1.31, 15.067], [-11.707, 0.232, 15.308], [-3.644, 3.085, 15.267], [-10.406, 3.969, 15.893], [-2.355, 1.131, 15.859], [-7.77, 5.025, 15.841], [-15.786, 2.176, 15.822], [-6.439, 3.114, 16.378], [-14.46, 0.239, 16.384], [-10.032, 1.24, 16.811], [-2.01, 4.079, 16.775], [-12.744, 2.075, 16.686], [-4.713, 4.929, 16.63], [-8.327, 3.096, 17.143], [-0.288, 0.239, 17.106], [-12.392, 5.022, 17.586], [-4.351, 2.198, 17.577], [-6.996, 1.16, 17.696], [-15.017, 3.981, 17.673], [-11.086, 3.085, 18.169], [-3.05, 0.254, 18.141], [-6.63, 4.093, 18.578], [-14.665, 1.25, 18.582], [-9.357, 4.93, 18.495], [-1.318, 2.095, 18.472], [-4.899, 0.248, 18.867], [-12.939, 3.079, 18.891], [-8.997, 2.197, 19.404], [-0.965, 5.038, 19.367], [-3.6, 3.984, 19.44], [-11.631, 1.144, 19.479], [-7.698, 0.258, 19.977], [-15.711, 3.103, 19.954], [-3.24, 1.251, 20.349], [-11.279, 4.087, 20.373], [-5.967, 2.089, 20.266], [-13.985, 4.933, 20.263], [-1.511, 3.097, 20.676], [-9.547, 0.253, 20.704], [-5.6, 5.022, 21.148], [-13.633, 2.201, 21.172], [-0.205, 1.161, 21.26], [-8.246, 3.984, 21.268], [-4.269, 3.086, 21.701], [-12.309, 0.268, 21.739], [-15.906, 4.107, 22.16], [-7.884, 1.253, 22.214], [-2.565, 4.942, 22.034], [-10.587, 2.103, 22.071]]}}], "notes_on_the_results": {"notes": ["at hole barriers under 0.02 eV the Fermi level is inside r²SCAN's own valence band, whose holes may hold the barrier up", "the search could add or remove atoms at the chemical potentials given, as if from a reservoir, and the interface energy includes what that gained; had the two crystals been their only source, with pure elements left over, the same cells would give 1.65 J/m², or less if those elements reacted in turn"]}, "run_times": ["structure search with the learned potential PET-MAD, 5 runs (95 to 203 atoms): 550 to 1,517 s each on 16 vCPUs (AMD EPYC).", "r²SCAN relaxation in our DFT code, 3 runs (95 to 192 atoms): 153 to 924 s each on 16 vCPUs (AMD EPYC, Intel Xeon).", "r²SCAN single point in our DFT code (95 atoms): 428 s on 16 vCPUs (AMD EPYC).", "r²SCAN single point in our DFT code (150 atoms): 238 s on 16 vCPUs (AMD EPYC).", "r²SCAN single point in our DFT code (192 atoms): 213 s on 60 vCPUs (Intel Xeon)."]}